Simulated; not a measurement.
{"formula": "CuGaSe2", "space_group": "I-42d", "property": "thermal expansion", "method": {"name": "the quasi-harmonic approximation to first order (Grüneisen's relation), by finite displacements in r²SCAN", "program": "The DFT code for the forces and stresses, with our own scripts for the phonons and their sums", "known_error": "In our test of r²SCAN on 31 insulators without moments, mostly simple and all bonded in three dimensions, the mean coefficient near 300 K was typically 9% from the measured one, and nine in ten were within 20%, while the seven whose axes were compared, all uniaxial, were typically 1 × 10⁻⁶/K off along an axis and 4 at worst, which a crystal that expands more may exceed."}, "notes": ["The phonons are frozen waves at 3 special wavevectors, in supercells of up to 32 atoms, with the crystal pulled and pushed by up to 0.8%.", "The modes and the stiffness are kept as at 0 K, so above 300 K a real crystal's coefficient usually rises further than these do.", "The full quasi-harmonic approximation, which lets the crystal soften as it swells, tends to overshoot in insulators. Here the full approximation takes each frequency as a straight line in the strain. In our test on seven cubic crystals, a fifth to a third of its rise over the first-order value came from that simplification.", "The listed modes are at the volume of 0 K, and their Grüneisen parameters are for pressure from all sides. A single mode's is less sure than a group's, above all at a low frequency.", "Left out are defects, melting and other changes of phase, and any anharmonicity beyond the modes' shift with strain.", "A mean coefficient is over the directions, and at one temperature unless a range is named. The bulk moduli are Reuss's bound. Those at 0 and 300 K are the static lattice's at those temperatures' volumes, so they have only the softening that comes from swelling. The modes are grouped by frequency, and their Grüneisen parameters are weighted by heat capacity. Those, the thermal pressures and any compliances are at the volume of 0 K with zero-point motion, and the mean coefficient is the thermal pressure over three times the modulus there.", "Wavevectors q are in the reciprocal axes of the conventional cell.", "The remaining notes are on the crystal's structure and ground state.", "r²SCAN puts Cu's and Ag's filled d levels too high, so such a compound's gap is typically 0.6 to 1.1 eV too narrow, and can close."], "values": {"mean_linear_expansion_at_300_K_1e-6_per_K": 9.8, "expansion_by_axis_at_300_K_1e-6_per_K": {"a": 10.8, "b": 10.8, "c": 7.6}, "thermal_pressure_by_axis_at_300_K_MPa_per_K": {"a": 2.0, "b": 2.0, "c": 1.9}, "compliances_at_0_K_per_TPa": {"S11 + S12": 11.7, "S13": -6.81, "S33": 18.4}, "mean_linear_expansion_by_temperature_1e-6_per_K": {"100 K": 5.6, "200 K": 8.9, "300 K": 9.8, "400 K": 10.1, "500 K": 10.2, "700 K": 10.4, "1000 K": 10.5, "1300 K": 10.5}, "mean_linear_expansion_from_300_to_1000_K_1e-6_per_K": 10.3, "fully_quasi_harmonic_expansion_at_300_K_1e-6_per_K": 10.3, "mean_gruneisen_parameter_at_300_K": 1.12, "mean_frequency_by_third_of_the_modes_cm-1": {"lowest": 70, "middle": 162, "highest": 231}, "gruneisen_parameter_by_third_of_the_modes": {"lowest": -0.1, "middle": 1.9, "highest": 1.6}, "part_of_mean_expansion_by_third_of_the_modes_1e-6_per_K": {"lowest": -0.4, "middle": 5.6, "highest": 4.5}, "thermal_pressure_at_300_K_MPa_per_K": 2.0, "zero_point_swelling_percent_of_volume": 0.45, "volume_at_300_K_Å3_per_atom": 22.04, "density_at_300_K_g_per_cm3": 5.49, "static_bulk_modulus_GPa": 70, "bulk_modulus_at_0_K_GPa": 68, "bulk_modulus_at_300_K_GPa": 67, "heat_capacity_at_constant_pressure_at_300_K_J_per_K_mol_atoms": 23.9, "specific_heat_at_300_K_J_per_g_K": 0.328, "calculated_wavevectors": [{"at": "q = (0, 0, 1/2)", "percent_of_zone": 25.0, "modes_as_cm-1_and_gruneisen_parameter": [[39, 0.1], [39, 0.1], [60, 1.5], [65, -0.8], [65, -0.8], [81, -0.1], [85, 0.1], [87, -0.4], [87, -0.4], [155, 2.4], [155, 2.4], [156, 1.5], [184, 1.85], [184, 1.95], [188, 2.6], [188, 2.6], [196, 1.93], [200, 1.65], [233, 1.72], [233, 1.72], [244, 1.32], [244, 1.32], [246, 1.42], [257, 1.34]]}, {"at": "q = (1/2, 0, 0)", "percent_of_zone": 50.0, "modes_as_cm-1_and_gruneisen_parameter": [[58, -0.4], [60, -0.2], [61, -0.5], [66, -0.4], [82, 0.2], [87, 0.6], [92, 0.3], [94, 0.1], [113, 1.7], [135, 1.6], [142, 1.4], [157, 2.2], [177, 2.09], [185, 2.18], [187, 1.98], [190, 2.37], [193, 2.11], [195, 2.2], [231, 1.61], [235, 1.54], [239, 1.72], [247, 1.51], [248, 1.43], [257, 1.21]]}, {"at": "q = (1/2, 1/2, 1/2)", "percent_of_zone": 25.0, "modes_as_cm-1_and_gruneisen_parameter": [[56, -0.8], [56, -0.8], [61, -0.6], [61, -0.6], [69, 0.0], [69, 0.0], [78, 0.0], [78, 0.0], [142, 1.9], [142, 1.9], [150, 1.4], [150, 1.4], [183, 2.42], [183, 2.42], [186, 2.2], [186, 2.2], [202, 1.88], [202, 1.88], [235, 1.67], [235, 1.67], [241, 1.49], [241, 1.49], [247, 1.36], [247, 1.36]]}]}, "measured": ["Measured: bulk modulus 71 GPa (chalcopyrite).", "Measured: density 5.57 g/cm³ (chalcopyrite, 298 K).", "Measured: density 5.45 g/cm³ (chalcopyrite).", "Measured: density 5.56 g/cm³ (chalcopyrite).", "Measured: linear thermal expansion coefficient 5 10⁻⁶/K (chalcopyrite, along c).", "Measured: linear thermal expansion coefficient 13.1 10⁻⁶/K (in the basal plane, 295 K).", "Measured: linear thermal expansion coefficient 5.2 10⁻⁶/K (along c, 295 K).", "Measured: linear thermal expansion coefficient 5.2 10⁻⁶/K (chalcopyrite, along c, 300 to 670 K).", "Measured: volume 21.76 Å³/atom (293 K, diffraction)."], "structure": {"cell": {"a": 5.608, "c": 11.099}, "sites": [["Cu", "4a", 0, 0, 0], ["Ga", "4b", 0, 0, 0.5], ["Se", "8d", 0.2464, 0.25, 0.125]], "relaxed_in": "r²SCAN", "starting_structure": "a measured one from the Crystallography Open Database"}, "ground_state": {"method": "r²SCAN", "program": "dft", "energy_above_hull_meV_per_atom": 0, "magnetic_order": "none"}, "notes_on_the_results": {"notes": ["As a check, a set that samples the zone more coarsely (2 special wavevectors, in supercells of up to 16 atoms) gives a mean coefficient of 9.6 × 10⁻⁶/K and a mean Grüneisen parameter of 1.10. Along an axis the two sets' coefficients differ by up to 0.3 × 10⁻⁶/K. Both sets were chosen by the learned potentials PET-OMAD and PET-MAD, which give 9.0 and 9.0 × 10⁻⁶/K for the mean coefficient, on structures that the potentials relaxed and DFT didn't.", "In the coarser set of wavevectors, the Grüneisen parameters of the groups of modes differ by up to 0.11, and their mean frequencies by up to 2%.", "Modes with a negative Grüneisen parameter cancel 7% of what the rest adds to the mean coefficient. In the coarser set that share is 9%.", "In DFT the crystal has no imaginary mode at the wavevectors that were calculated for these numbers, near the volume that zero-point motion gives it. It is stable throughout the zone in the learned potentials PET-OMAD, PET-MAD and PET-OMat, on structures that the potentials relaxed and DFT didn't.", "A separate calculation of its harmonic spectrum, by frozen waves, found no imaginary mode at its own wavevectors."]}, "run_times": {"this_property": ["The learned potential PET-OMAD, relaxation, and quasi-harmonic phonons in supercells (8-atom unit cell): 2.1 min on 4 vCPUs (AMD EPYC).", "The learned potential PET-MAD, relaxation, and quasi-harmonic phonons in supercells (8-atom unit cell): 3.1 min on 4 vCPUs (AMD EPYC).", "The learned potential PET-OMat, relaxation, and quasi-harmonic phonons in supercells (8-atom unit cell): 2.1 min on 4 vCPUs (AMD EPYC).", "r²SCAN single point, 12 runs (8 atoms, 288 k-points): 19 to 23 s each on 4 vCPUs (AMD EPYC), summing to 4.1 min.", "r²SCAN single point, 120 runs: from 26 s (16 atoms, 144 k-points) to 1.8 min (32 atoms, 96 k-points) on 16 vCPUs (AMD EPYC), summing to 1.9 h.", "Together these used 31 vCPU-hours."]}}